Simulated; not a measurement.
{"formula": "C18H13Br2Cl", "space_group": "C2", "property": "relaxed structure and formation energy", "method": {"name": "r²SCAN+rVV10", "program": "dft", "known_error": "On molecular and organic crystals with hydrogen in our tests, none with a Hubbard U, it put 14 formation energies 0.1 eV per atom below their measured enthalpies, and made volumes 5% too small, on average. Its competing phases and elements may have used any of our builds. Put on one zero, their energies agreed within 0.13 meV per atom in nine of ten, but about one magnetic run in fifty ended in another state."}, "notes": ["The hull is built from a list of measured and predicted phases of these elements, in the same method. Most of those were relaxed by a learned potential and then loosely by DFT, which in a few left the potential's cell as it was.", "The formation energy leaves out zero-point energy, which matters with so much hydrogen.", "The cohesive energy is relative to free atoms, and not to free molecules.", "An organic compound can lie far above the hull and still keep, since its bonds change only over high barriers.", "The groups are judged by their atoms' distances, and leave out bonds to metals.", "A label such as C1 counts that element's sites, in the structure's order.", "Our list of phases has no other structure of this formula, so none was compared.", "In a crystal of molecules, the gap in r²SCAN+rVV10 was typically 35 to 45% narrower than by G₀W₀ in our tests."], "values": {"formation_energy_eV_per_atom": -0.015, "energy_above_hull_meV_per_atom": 148, "cohesive_energy_eV_per_atom": 5.11, "band_gap_eV": 2.96, "gap_is_direct": false, "least_direct_gap_eV": 3.15, "density_g_per_cm3": 1.8, "volume_Å3_per_atom": 11.54, "magnetic_order": "none", "covalent_groups_of_non_metals_per_formula_unit": {"C18H13Br2Cl": 1}, "dimensions_of_bonding": 0, "is_polar": true, "nearest_neighbours_Å": {"C–H": 1.08, "C–C": 1.36, "C–Cl": 1.74, "C–Br": 1.99}, "neighbours": {"C1, C2, C3, C5, C11, C12, C15, C17 and C18": "1 H at 1.08 to 1.09 Å and 2 C at 1.36 to 1.41 Å (C–C–C 120 to 121°)", "C4 and C16": "2 H at 1.08 to 1.09 Å (110 to 111° apart), 1 C at 1.48 Å and 1 Br at 1.99 to 2.00 Å (C–C–Br 110 to 111°)", "C6, C7, C9, C10, C13 and C14": "3 C at 1.38 to 1.49 Å", "C8": "2 C at 1.36 and 1.42 Å (122° apart) and 1 Cl at 1.74 Å", "H1, H2, H3, H4, H5, H6, H7, H8, H9, H10, H11, H12 and H13": "1 C at 1.08 to 1.09 Å", "Br1 and Br2": "1 C at 1.99 to 2.00 Å", "Cl": "1 C at 1.74 Å"}, "lowest_mixture_of_other_formulas": [{"formula": "C", "share_of_atoms": 0.456}, {"formula": "CH4", "space_group": "I-43m", "share_of_atoms": 0.368, "formation_energy_eV_per_atom": -0.258, "structure_is_from": "the Materials Project"}, {"formula": "HBr", "space_group": "Cmc2_1", "share_of_atoms": 0.118, "formation_energy_eV_per_atom": -0.264, "structure_is_from": "the Materials Project"}, {"formula": "HCl", "space_group": "Cmc2_1", "share_of_atoms": 0.059, "formation_energy_eV_per_atom": -0.632, "structure_is_from": "the Materials Project"}], "energy_above_that_mixture_meV_per_atom": 148}, "structure": {"cell": {"a": 24.891, "b": 6.647, "c": 10.214, "beta": 111.73}, "sites": [["C", "4c", 0.0276, 0, 0.22], ["C", "4c", 0.0426, 0.9341, 0.3599], ["C", "4c", 0.049, 0.179, 0.1926], ["C", "4c", 0.0777, 0.3756, 0.7495], ["C", "4c", 0.0794, 0.046, 0.4695], ["C", "4c", 0.0856, 0.3002, 0.3031], ["C", "4c", 0.1022, 0.2312, 0.4455], ["C", "4c", 0.1086, 0.4862, 0.2804], ["C", "4c", 0.1329, 0.2632, 0.7912], ["C", "4c", 0.1422, 0.3446, 0.5581], ["C", "4c", 0.1451, 0.5973, 0.3895], ["C", "4c", 0.1543, 0.1642, 0.921], ["C", "4c", 0.1646, 0.2567, 0.7023], ["C", "4c", 0.1624, 0.5265, 0.5295], ["C", "4c", 0.2066, 0.0613, 0.9635], ["C", "4c", 0.2026, 0.6529, 0.6428], ["C", "4c", 0.2178, 0.1578, 0.748], ["C", "4c", 0.2389, 0.061, 0.878], ["H", "4c", -0.0006, 0.9085, 0.1342], ["H", "4c", 0.0256, 0.7931, 0.3811], ["H", "4c", 0.0384, 0.2306, 0.0855], ["H", "4c", 0.0524, 0.3374, 0.8127], ["H", "4c", 0.0515, 0.3667, 0.6377], ["H", "4c", 0.0915, 0.9912, 0.5765], ["H", "4c", 0.1298, 0.1684, 0.9894], ["H", "4c", 0.1619, 0.7393, 0.369], ["H", "4c", 0.1948, 0.8126, 0.6216], ["H", "4c", 0.2036, 0.6169, 0.7472], ["H", "4c", 0.2217, 0.9812, 0.063], ["H", "4c", 0.2198, 0.4836, 0.089], ["H", "4c", 0.2422, 0.1543, 0.6793], ["Br", "4c", 0.0934, 0.6703, 0.7838], ["Br", "4c", 0.2162, 0.1175, 0.3441], ["Cl", "4c", 0.0922, 0.5741, 0.1099]], "relaxed_in": "r²SCAN+rVV10", "before_relaxation": {"source": "a measured one from the Crystallography Open Database", "space_group": "C2", "cell": {"a": 25.251, "b": 6.856, "c": 10.484, "beta": 112.78}, "sites": [["C", "4c", 0.0282, 0, 0.219], ["C", "4c", 0.044, 0.932, 0.3547], ["C", "4c", 0.0491, 0.173, 0.1949], ["C", "4c", 0.0757, 0.378, 0.7307], ["C", "4c", 0.0813, 0.0391, 0.4627], ["C", "4c", 0.0866, 0.291, 0.3033], ["C", "4c", 0.1032, 0.223, 0.4418], ["C", "4c", 0.1093, 0.473, 0.2845], ["C", "4c", 0.1315, 0.2609, 0.7789], ["C", "4c", 0.1431, 0.3308, 0.5548], ["C", "4c", 0.1454, 0.578, 0.3918], ["C", "4c", 0.1525, 0.164, 0.9089], ["C", "4c", 0.1632, 0.2466, 0.6956], ["C", "4c", 0.1633, 0.5066, 0.529], ["C", "4c", 0.2029, 0.062, 0.953], ["C", "4c", 0.2034, 0.6292, 0.642], ["C", "4c", 0.2149, 0.1482, 0.7457], ["C", "4c", 0.2346, 0.055, 0.8749], ["H", "4c", 0.0029, 0.9242, 0.1442], ["H", "4c", 0.0294, 0.8098, 0.3699], ["H", "4c", 0.039, 0.2127, 0.1015], ["H", "4c", 0.0512, 0.3216, 0.7711], ["H", "4c", 0.0567, 0.3587, 0.6308], ["H", "4c", 0.0927, 0.9865, 0.5543], ["H", "4c", 0.1314, 0.1678, 0.9665], ["H", "4c", 0.1593, 0.696, 0.374], ["H", "4c", 0.1917, 0.7579, 0.6221], ["H", "4c", 0.201, 0.5879, 0.7262], ["H", "4c", 0.2155, 0.9914, 0.0384], ["H", "4c", 0.2297, 0.4841, 0.0928], ["H", "4c", 0.2378, 0.1418, 0.6919], ["Br", "4c", 0.0922, 0.6511, 0.7777], ["Br", "4c", 0.2174, 0.099, 0.3432], ["Cl", "4c", 0.0914, 0.5596, 0.1171]]}}, "measured": ["Measured at 298 K: a = 25.251 Å, b = 6.856 Å, c = 10.484 Å and β = 112.78° (Journal of the American Chemical Society, 2004; COD 4112527). The relaxed volume is 6.2% smaller. In the measured cell, the relaxed fractional coordinates put every atom but H within 0.21 Å of its measured place, and every H within 0.43 Å. A measured place of H is often rough, above all where it was found with X-rays, which hardly see H and put it too near the atom that it is bonded to."], "notes_on_the_results": {"notes": ["DFT reaches this structure both by itself and after a learned potential has taken the relaxation's first steps. No distortion of lower symmetry was looked for, except any that an order of spins or orbitals brings, so the crystal may be unstable against one.", "Its volume ends 6% smaller than in the measured structure from which it began. The calculation leaves out thermal and zero-point expansion.", "The strongest bonds, judged by their lengths, form separate C₁₈H₁₃Br₂Cl groups, and the shortest contact between those is H–H at 2.06 Å. Between atoms other than H it is C–C at 3.32 Å.", "The formation energy is relative to graphite, H₂ molecules, solid Br₂ and Cl₂ molecules.", "No moments survive from a start with parallel spins.", "The band gap is indirect, from the zone-boundary point k = (1, 0, 0) to the zone-boundary point k = (0.5, 0.5, −0.5). The least direct gap lies at the zone-boundary point k = (1, 0, 0). Here k is in the reciprocal axes of the conventional cell."]}, "run_times": {"relaxation_and_ground_state": ["The learned potential PET-MAD, first guess at the structure, which DFT may not use (68 atoms): 32 s on 4 vCPUs (Intel Xeon).", "r²SCAN+rVV10 single point, 2 runs (68 atoms, 15 k-points, spin-polarised): 16 to 21 s each on 16 vCPUs (AMD EPYC).", "r²SCAN+rVV10 relaxation, 3 runs (68 atoms): from 22 s (9 k-points, 10 steps) to 91 s (15 k-points, 12 steps) on 16 vCPUs, summing to 2.3 min.", "r²SCAN+rVV10 single point with band energies, 2 runs (68 atoms, 15 k-points): 23 s (bands at 40 k-points) and 34 s (bands at 21 k-points) on 16 vCPUs.", "Together these used 63 vCPU-minutes."]}}